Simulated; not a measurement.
{"formula": "WCoP2", "space_group": "P6_3/mmc", "property": "surface energy and work function", "of": {"face": "(0 0 0 1)", "terminations": ["Co, with P at 1.21 Å beneath it as cut", "P, with W at 1.58 Å beneath it as cut"]}, "method": {"name": "r²SCAN on a slab", "program": "dft", "known_error": "In our r²SCAN tests, work functions were 0.2 eV too low on average and up to 0.7 (37 faces of 16 crystals), and five elements' mean surface energies within 21% of measurement; compounds' are untested."}, "notes": ["The slab has no spin, so any moment that Co would take up at the face is left out.", "The surface stress is rough: in our test on one face of a metal, it went from 0.8 to 1.9 N/m with the mesh and the thickness.", "The cut breaks 32.0 Co–P (2.25 Å) and 10.7 W–Co (2.79 Å) bonds per nm², for the two new faces together.", "The slab's two sides differ, so its energy and stress are their means, and any pair of numbers is in the order of the terminations.", "The slab is bare and stoichiometric. A learned potential (PET-OMat) chose its cut and starting positions, from which r²SCAN relaxed it, with its middle held. A reconstruction may have been missed, and no other thickness was tried.", "The values leave out spin–orbit coupling."], "values": {"mean_surface_energy_J_per_m2": 2.54, "work_function_eV": [4.42, 5.78], "mean_tensile_surface_stress_averaged_over_directions_N_per_m": 2.7, "outer_atoms_move_out_from_slab_middle_A": [{"Co": -0.13}, {"P": -0.01}]}, "structure": {"cell": {"a": 3.29, "c": 11.154}, "sites": [["W", "2b", 0, 0, 0.25], ["Co", "2a", 0, 0, 0], ["P", "4f", "1/3", "2/3", 0.1086]], "relaxed_in": "r²SCAN", "starting_structure": "a calculated one from the Open Quantum Materials Database", "slab": {"atoms": 8, "thickness_A": 11.2, "surface_cell": {"a": 3.29, "b": 3.29, "gamma": 120.0}}}, "ground_state": {"method": "r²SCAN", "program": "dft", "energy_above_hull_meV_per_atom": 0, "magnetic_order": "none"}, "notes_on_the_results": {"notes": ["Another cut of this face gives 2.49 J/m²."]}, "run_times": {"this_property": ["The learned potential PET-OMat, first guess at the structure, which DFT may not use (8 atoms): 9 s on 4 vCPUs (AMD EPYC).", "The learned potential PET-OMat, screening and relaxations of candidate slabs, 3 runs (at most 112 atoms): from 24 s (1 face) to 2.4 min (14 faces) on 16 vCPUs, summing to 3.8 min.", "r²SCAN relaxation in a fixed cell, 3 runs (cell with vacuum): from 18 s (16 atoms, 77 k-points, 6 steps) to 62 s (48 atoms, 33 k-points, 7 steps) on 16 vCPUs (AMD EPYC), summing to 2.2 min.", "r²SCAN relaxation in a fixed cell (8 atoms, 121 k-points, cell with vacuum, 4 steps): 9 s on 4 vCPUs (AMD EPYC).", "r²SCAN single point, 5 runs: from 12 s (16 atoms, 170 k-points, cell with vacuum) to 68 s (48 atoms, 68 k-points, cell with vacuum) on 16 vCPUs (AMD EPYC), summing to 2.9 min.", "r²SCAN single point, 3 runs (8 atoms): from 9 s (1,734 k-points) to 30 s (1,955 k-points) on 4 vCPUs (AMD EPYC), summing to 50 s.", "Together these used 2.4 vCPU-hours.", "These runs were for 4 cuts of its faces together."]}}